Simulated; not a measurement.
{"material": "amorphous SiO₂/largely crystalline HfO₂ with an oxide layer of 50% La and 50% Pa", "family": "dipole layers between amorphous silica and largely crystalline hafnia", "design": {"dopant": "La", "codopant": "Pa", "share": 50}, "added_cations_1e14_per_cm2": {"La": 3.63, "Pa": 3.63}, "method": "Learned potentials made this structure. NEP89 quenched the two films, and PET-MAD relaxed them, and then, with every mass set to 25 u, melted the middle of the stack at 5000 K, held it at 3200 K for 4.5 ps, cooled it to 1400 K in 9 ps and then to 100 K, and relaxed it. r²SCAN at 500 eV (PAW, Γ point, dipole correction) then relaxed it for up to 12 steps, towards 0.12 eV/Å. Atoms tagged 0 stayed where the potentials put them, and those tagged 2 moved as one body. The undoped stacks' and crystalline oxides' values were calculated beforehand in the DFT code, with the same PAW files. A threshold shift is the vacuum step of a blank, which is the same stack with a layer of HfO₂, less this stack's.", "check_against_measurements": "This method missed its check: for six elements, differences between mean shifts were 0.32 V off, where 0.25 was allowed and predicting no change gives 0.44. That supports a large change's direction, and not its size. The other quantities are unchecked. No measured shift was compared for Pa.", "limits": "There is no silicon channel, gate metal or fixed charge, and the layer was put at the interface by hand. The potentials have no explicit long-range electrostatics. PET-MAD's energies favour large dipoles more than r²SCAN's do, so it probably exaggerates differences between layers. The slab's free faces can set its gap. The melt's height is fixed by an assumed volume for each oxide, which the added thickness mostly repeats.", "note": "This is one small glass. Its step scatters from glass to glass by 0.6 to 1.2 V, depending on the layer, so only the mean of many is a prediction. A state's shares are as the DFT code divides it among the atoms, and another division would give other shares.", "zero_of_the_shifts": "The blank only adds HfO₂ to HfO₂, which should shift nothing, yet its vacuum step lies 0.26 ± 0.05 V from that of the stack with no layer, for an unknown cause. So the zero of these shifts is unsure by about that much, and those from the blank were mostly more negative than the measured ones.", "threshold_shift_of_all_cells_V": {"mean": -0.387, "standard_error": 0.07, "cells": 128, "mean_from_the_stack_with_no_layer": -0.122}, "r2SCAN": {"vacuum_step_hafnia_less_silica_eV": -2.169, "slab_gap_eV": 2.537, "highest_filled_state_shares": {"O": 0.95, "Si": 0.03, "Hf": 0.0, "Pa": 0.0, "La": 0.01}, "lowest_empty_state_shares": {"O": 0.08, "Si": 0.0, "Hf": 0.01, "Pa": 0.91, "La": 0.0}, "threshold_shift_V": 0.598, "largest_force_left_eV_per_angstrom": 0.087, "dopants": {"La": {"effective_coordination_number": 4.68, "oxygen_bond_angstrom": 2.375, "share_of_its_oxygens_on_Si": 0.56, "share_of_its_oxygens_on_Hf": 0.33}, "Pa": {"effective_coordination_number": 5.47, "oxygen_bond_angstrom": 2.199, "share_of_its_oxygens_on_Si": 0.25, "share_of_its_oxygens_on_Hf": 0.5}}, "Si_O_Si_bridges": 41, "oxygens_on_one_Si": 14, "O_O_bonds": 0}, "structure_from_the_learned_potentials": {"cell_angstrom": [10.5, 10.5, 29.0], "elements": "O Si Si O O Si Si O O Si O O O O O O Si Si O O O O O Si O O O O O Si O O Si Si Si O O O O O Si O Si O O Si O Si O O O O O O Si Si Si O Si O Si O O O O O Si Si Si O O O O O O O Hf O O Hf Hf O Hf O Hf O O Hf O O O Hf O O Hf O Hf O O Hf O O O O Hf O O O Hf Hf O O O Hf O Hf O Hf O O O Hf O Hf O Hf O O O Hf O O Hf O O Hf O Hf O O O Hf O O O O O Pa Pa O O O O O O O Pa O Pa O O La La O La O O La", "tags": "011101101001001000001100111100000101100011010011010001100011010011011000122121121211212112122221111211222212211222212111211221121211122122112122111111111111111111111111", "positions_angstrom": [[3.617, 1.126, 7.156], [8.917, 2.011, 11.783], [6.011, 2.883, 11.607], [8.808, 1.432, 10.244], [2.63, 7.328, 5.33], [6.85, 5.739, 11.501], [1.732, 1.213, 10.454], [6.095, 4.151, 5.567], [4.846, 8.347, 10.975], [1.507, 3.139, 5.952], [9.418, 0.23, 5.783], [2.006, 8.202, 9.84], [2.141, 4.634, 5.713], [0.182, 6.115, 5.775], [6.05, 2.89, 9.974], [10.441, 2.784, 5.62], [6.279, 2.517, 5.757], [1.749, 6.162, 6.106], [7.219, 9.412, 6.635], [8.988, 1.961, 7.706], [2.07, 10.391, 11.307], [8.161, 5.345, 10.614], [2.459, 2.173, 5.056], [8.832, 9.543, 6.736], [1.44, 2.386, 11.472], [9.609, 6.074, 13.028], [0.388, 8.509, 12.02], [0.112, 5.689, 10.616], [9.32, 8.074, 6.34], [2.61, 7.685, 8.425], [4.846, 8.746, 6.096], [6.202, 2.205, 7.356], [6.778, 5.261, 6.557], [4.411, 8.036, 12.514], [9.443, 6.507, 6.711], [0.602, 0.94, 9.307], [2.679, 5.189, 17.151], [1.699, 2.822, 7.547], [9.465, 6.393, 8.343], [7.808, 2.2, 5.305], [10.415, 5.021, 12.08], [5.812, 6.126, 10.322], [3.26, 8.761, 5.873], [6.622, 6.108, 17.185], [5.09, 1.649, 5.04], [9.194, 1.832, 6.082], [3.051, 1.576, 9.611], [1.784, 8.803, 11.349], [9.324, 9.931, 8.235], [6.221, 4.4, 12.167], [3.969, 6.852, 8.739], [2.619, 8.9, 7.351], [6.53, 4.688, 8.057], [7.338, 2.074, 12.208], [9.69, 3.222, 16.753], [3.077, 2.262, 8.183], [6.088, 8.315, 7.003], [6.265, 6.781, 6.512], [9.26, 6.388, 9.95], [9.68, 0.967, 12.732], [3.602, 1.123, 5.525], [4.83, 2.112, 12.363], [8.343, 5.433, 6.212], [1.749, 6.509, 7.713], [4.489, 6.567, 13.243], [5.315, 8.969, 13.519], [5.746, 3.326, 8.434], [9.546, 0.94, 8.878], [5.172, 7.422, 9.678], [5.972, 8.356, 8.635], [3.092, 10.142, 5.023], [4.138, 3.494, 8.283], [6.876, 9.803, 20.366], [0.148, 7.779, 21.954], [0.197, 9.53, 23.909], [1.824, 9.35, 20.314], [1.563, 9.529, 22.434], [4.001, 5.544, 19.692], [6.686, 2.44, 20.355], [6.812, 2.522, 22.452], [0.912, 6.17, 17.713], [5.4, 0.777, 21.964], [8.035, 6.111, 18.647], [4.045, 2.303, 19.341], [9.403, 4.273, 23.544], [9.832, 1.605, 16.685], [8.255, 9.526, 23.974], [8.136, 0.877, 19.843], [7.814, 0.095, 14.987], [7.923, 4.272, 22.165], [1.296, 4.778, 12.926], [6.811, 6.023, 22.452], [2.998, 9.527, 23.968], [8.257, 6.026, 23.974], [1.562, 2.528, 22.431], [9.684, 10.116, 19.712], [10.32, 8.287, 19.78], [5.231, 4.099, 17.852], [9.215, 2.561, 19.768], [6.815, 9.524, 22.448], [8.17, 3.621, 17.234], [0.443, 9.809, 15.543], [5.441, 2.522, 23.924], [5.396, 4.272, 21.966], [1.561, 6.029, 22.434], [2.678, 7.779, 22.15], [2.99, 7.626, 17.97], [7.926, 7.774, 22.16], [9.402, 7.775, 23.544], [0.091, 3.788, 19.856], [8.274, 8.015, 18.919], [5.397, 7.768, 21.965], [8.256, 2.522, 23.977], [9.404, 0.776, 23.543], [5.442, 6.021, 23.925], [3.392, 7.741, 19.975], [0.146, 4.278, 21.952], [2.871, 0.778, 19.777], [0.362, 3.856, 17.788], [4.253, 9.794, 19.27], [0.199, 2.528, 23.909], [6.518, 4.16, 16.226], [2.158, 0.636, 17.934], [4.145, 4.276, 23.546], [5.441, 9.525, 23.915], [9.418, 5.904, 15.016], [1.629, 6.644, 20.018], [2.68, 0.776, 22.148], [6.849, 5.383, 20.09], [4.145, 7.775, 23.546], [7.51, 0.242, 17.982], [0.465, 8.208, 17.89], [6.137, 9.2, 18.625], [2.676, 4.281, 22.15], [0.198, 6.026, 23.91], [4.499, 6.09, 17.751], [0.151, 0.782, 21.952], [4.146, 0.775, 23.544], [5.952, 8.634, 16.508], [1.556, 2.48, 20.321], [7.928, 0.775, 22.157], [5.321, 3.903, 19.904], [2.999, 2.528, 23.961], [2.999, 6.029, 23.965], [9.637, 3.507, 12.095], [3.055, 7.892, 15.288], [4.806, 5.618, 15.641], [9.039, 10.091, 16.403], [2.357, 9.421, 16.508], [0.906, 6.347, 15.579], [5.316, 7.484, 19.066], [9.96, 3.853, 15.27], [7.45, 5.287, 14.838], [9.924, 5.778, 19.475], [3.399, 0.464, 15.518], [5.485, 2.583, 15.659], [6.305, 7.306, 14.877], [9.423, 6.074, 17.046], [2.769, 5.753, 14.585], [2.742, 3.703, 14.844], [7.019, 6.927, 12.617], [5.473, 0.856, 14.129], [0.996, 2.406, 13.579], [2.815, 8.25, 12.485], [8.837, 8.767, 12.436], [8.444, 7.832, 14.982], [8.793, 7.832, 10.439], [3.382, 2.686, 16.914]]}, "structure_after_r2SCAN": {"cell_angstrom": [10.5, 10.5, 29.0], "elements": "O Si Si O O Si Si O O Si O O O O O O Si Si O O O O O Si O O O O O Si O O Si Si Si O O O O O Si O Si O O Si O Si O O O O O O Si Si Si O Si O Si O O O O O Si Si Si O O O O O O O Hf O O Hf Hf O Hf O Hf O O Hf O O O Hf O O Hf O Hf O O Hf O O O O Hf O O O Hf Hf O O O Hf O Hf O Hf O O O Hf O Hf O Hf O O O Hf O O Hf O O Hf O Hf O O O Hf O O O O O Pa Pa O O O O O O O Pa O Pa O O La La O La O O La", "tags": "011101101001001000001100111100000101100011010011010001100011010011011000122121121211212112122221111211222212211222212111211221121211122122112122111111111111111111111111", "positions_angstrom": [[3.617, 1.126, 7.156], [8.79, 1.861, 11.73], [5.927, 2.739, 11.549], [8.712, 1.362, 10.189], [2.63, 7.328, 5.33], [6.812, 5.569, 11.413], [1.702, 1.211, 10.419], [6.095, 4.151, 5.567], [4.806, 8.239, 10.978], [1.507, 3.139, 5.952], [9.418, 0.23, 5.783], [1.985, 8.217, 9.822], [2.141, 4.634, 5.713], [0.182, 6.115, 5.775], [6.044, 2.797, 9.936], [10.441, 2.784, 5.62], [6.279, 2.517, 5.757], [1.749, 6.162, 6.106], [7.219, 9.412, 6.635], [8.988, 1.961, 7.706], [2.0, 10.406, 11.334], [8.126, 5.165, 10.545], [2.459, 2.173, 5.056], [8.832, 9.543, 6.736], [1.357, 2.376, 11.427], [9.534, 5.876, 12.943], [0.316, 8.497, 11.94], [0.07, 5.513, 10.57], [9.32, 8.074, 6.34], [2.61, 7.685, 8.425], [4.846, 8.746, 6.096], [6.202, 2.205, 7.356], [6.778, 5.261, 6.557], [4.274, 7.813, 12.457], [9.443, 6.507, 6.711], [0.572, 0.931, 9.294], [2.563, 4.73, 16.884], [1.699, 2.822, 7.547], [9.465, 6.393, 8.343], [7.808, 2.2, 5.305], [10.336, 4.808, 12.011], [5.813, 6.058, 10.253], [3.26, 8.761, 5.873], [6.463, 5.668, 17.021], [5.09, 1.649, 5.04], [9.194, 1.832, 6.082], [3.037, 1.563, 9.609], [1.722, 8.808, 11.312], [9.324, 9.931, 8.235], [6.153, 4.254, 12.093], [3.969, 6.852, 8.739], [2.619, 8.9, 7.351], [6.53, 4.688, 8.057], [7.22, 1.901, 12.188], [9.53, 2.796, 16.546], [3.077, 2.262, 8.183], [6.088, 8.315, 7.003], [6.265, 6.781, 6.512], [9.222, 6.249, 9.928], [9.53, 0.764, 12.638], [3.602, 1.123, 5.525], [4.725, 1.957, 12.248], [8.343, 5.433, 6.212], [1.749, 6.509, 7.713], [4.288, 6.302, 13.072], [5.228, 8.63, 13.514], [5.746, 3.326, 8.434], [9.523, 0.928, 8.857], [5.187, 7.383, 9.651], [5.972, 8.356, 8.635], [3.092, 10.142, 5.023], [4.138, 3.494, 8.283], [6.686, 9.266, 20.145], [-0.106, 7.237, 21.72], [-0.057, 8.988, 23.675], [1.62, 8.848, 20.101], [1.309, 8.986, 22.2], [3.801, 5.064, 19.464], [6.452, 1.912, 20.123], [6.558, 1.979, 22.219], [0.826, 5.713, 17.574], [5.146, 0.234, 21.73], [7.893, 5.581, 18.472], [3.82, 1.81, 19.128], [9.149, 3.73, 23.311], [9.583, 1.177, 16.424], [8.001, 8.984, 23.74], [7.911, 0.375, 19.64], [7.648, -0.385, 14.738], [7.669, 3.729, 21.932], [1.207, 4.588, 12.901], [6.558, 5.48, 22.218], [2.744, 8.984, 23.735], [8.003, 5.484, 23.74], [1.308, 1.985, 22.198], [9.502, 9.681, 19.349], [10.084, 7.84, 19.523], [5.079, 3.634, 17.635], [8.972, 2.065, 19.524], [6.561, 8.981, 22.214], [8.03, 3.252, 17.052], [0.225, 9.372, 15.388], [5.188, 1.98, 23.691], [5.142, 3.729, 21.732], [1.307, 5.486, 22.2], [2.424, 7.237, 21.916], [2.788, 7.123, 17.768], [7.672, 7.231, 21.927], [9.148, 7.232, 23.31], [-0.127, 3.255, 19.624], [8.147, 7.477, 18.769], [5.143, 7.225, 21.732], [8.002, 1.979, 23.744], [9.15, 0.233, 23.309], [5.188, 5.478, 23.691], [3.177, 7.238, 19.767], [-0.108, 3.735, 21.719], [2.61, 0.291, 19.563], [0.235, 3.346, 17.577], [4.014, 9.327, 19.032], [-0.055, 1.986, 23.676], [6.384, 3.757, 16.013], [1.967, 0.16, 17.698], [3.891, 3.734, 23.313], [5.187, 8.982, 23.681], [9.324, 5.564, 14.912], [1.419, 6.134, 19.734], [2.426, 0.234, 21.914], [6.632, 4.874, 19.876], [3.891, 7.233, 23.313], [7.277, -0.221, 17.775], [0.305, 7.754, 17.682], [5.859, 8.758, 18.414], [2.422, 3.738, 21.916], [-0.056, 5.484, 23.677], [4.362, 5.63, 17.561], [-0.103, 0.239, 21.718], [3.892, 0.232, 23.311], [5.79, 8.199, 16.373], [1.329, 1.932, 20.098], [7.674, 0.232, 21.924], [5.113, 3.395, 19.674], [2.745, 1.985, 23.727], [2.745, 5.487, 23.732], [9.526, 3.328, 12.051], [3.003, 7.467, 15.166], [4.711, 5.186, 15.411], [8.825, 9.628, 16.237], [2.189, 8.945, 16.295], [0.823, 5.99, 15.432], [5.113, 7.024, 18.886], [9.827, 3.474, 15.087], [7.35, 4.948, 14.694], [9.727, 5.202, 19.322], [3.239, 0.014, 15.346], [5.395, 2.139, 15.485], [6.17, 6.904, 14.724], [9.333, 5.619, 16.918], [2.65, 5.288, 14.454], [2.624, 3.214, 14.677], [6.95, 6.708, 12.589], [5.347, 0.528, 13.89], [0.862, 2.023, 13.498], [2.737, 8.239, 12.449], [8.771, 8.598, 12.461], [8.308, 7.47, 14.989], [8.69, 7.65, 10.478], [3.256, 2.181, 16.72]]}, "run_times": ["melt and quench of 2 cells with the learned potential PET-MAD, 64 runs (168 atoms): 1,933 to 6,230 s each on 4 vCPUs (AMD EPYC, Intel Xeon).", "r²SCAN relaxation, 128 runs (168 atoms): 371 to 2,107 s each on 16 vCPUs (AMD EPYC, Intel Xeon).", "HSE06 single point, 4 runs (168 atoms): 621 to 896 s each on 16 vCPUs (AMD EPYC, Intel Xeon)."]}